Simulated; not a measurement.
{"molecule": "GaMe(iPr)", "what": "The cross section and rate for the ionisation of isopropyl(methyl)gallium by electrons, with its polarisability, in the gas", "formula": "C4H10Ga", "ligands": {"Me": "methyl", "iPr": "isopropyl"}, "about": "Each species is calculated as one molecule in vacuum, in its lowest form found. Molecules are chosen to fill series, and some have never been made.", "series": ["The ions of MMe(iPr), in the gas", "The ions of GaMeX, in the gas", "The ions of GaMeₙ(iPr), in the gas", "The ions of GaMe₂₋ₙ(iPr)ₙ, in the gas"], "method": {"structure": "The lowest form found of the neutral, a doublet, from starts that the learned potential OrbMol-v2 proposed. It was relaxed in ωB97X-D3(BJ), in PySCF.", "cross_section": "The binary-encounter-Bethe (BEB) model of Kim and Rudd (Phys. Rev. A 50, 3954), a formula with no fitted constant, on the binding and kinetic energies of Hartree–Fock orbitals from PySCF 2.15.1. Those are in def2-TZVP. The level with the largest share (99%) of the orbital that ωB97X-D3(BJ)'s ion lacks is moved to ωB97M-V's vertical ionisation energy, as is any that lies above that, and the others keep Hartree–Fock's energies, which are often too deep. The rates depend strongly on those levels, so they're rougher than the peak. It's the total over all the ions that a collision gives, but leaves out excitation followed by autoionisation. Orbitals of like energies are listed together. Atoms beyond Ne have that basis uncontracted, and SBKJC core potentials, after Huo and Kim (Chem. Phys. Lett. 319, 576). Ionisation from those cores is left out.", "on_G₀W₀'s_levels": "The same sum, on ωB97X-D3(BJ)'s orbitals in that basis, with their binding energies from PySCF's G₀W₀ (density-fitted, by analytic continuation), and with no level moved. Each estimates a band of the photoelectron spectrum, without spin–orbit coupling, though beyond about 20 eV a real band often breaks up into satellites. Levels that DFT puts deeper than 40 eV only keep DFT's energies, and are marked so. A level's make-up is Löwdin's, in the free atoms' orbitals. Each spin has levels of its own, which only roughly stand for the ion's multiplets.", "dipole_and_polarisability": "ωB97M-V without its VV10 term, in PySCF, with all electrons in x2c-TZVPPall and diffuse functions. The polarisability is the electronic part alone, from the dipole in small static fields."}, "checks_against_measurements": ["On 13 measured peak cross sections of main-group molecules (etchants, CO2 and halides of Si, Ga, Ge and Sn), BEB on Hartree–Fock's levels is off by a mean of 1.54 Å² (20.6%), and it misses the limits that were set beforehand (20% in values, 50% in their differences, and 85% of those with the right sign). Its mean signed error is -9.8%, and its largest is 3.71 Å². Its differences between related molecules are 38% off, and 10 of the 11 that are clearly not zero have the right sign. On those 13, BEB on G₀W₀'s levels is off by 22.7%, and misses the limits too. On 7 more (alcohols, oxides of nitrogen and C2H2), which are too few to judge, the two are off by 12.5% and 20.6%, or 16.1% and 19.5% with a rough value for SiMe4.", "The rates, and the cross sections away from the peak, aren't checked.", "On 240 measured photoelectron bands up to 20 eV, of 50 small closed-shell molecules with no metal (matched in order), G₀W₀ is off by a mean of 0.24 eV (1.6%) and at most 1.0 eV, which passes the limit of 3% that was set beforehand. On 58 measured first bands of closed shells, many with heavy atoms, G₀W₀ is off by a mean of 0.15 eV (1.3%) and at most 0.5 eV, which passes the limit of 3% that was set beforehand. Radicals' aren't checked.", "On 16 measured polarisabilities (of hydrides, halides, three metallocenes and OsO4), ωB97M-V is off by a mean of 0.31 Å³ (3.6%), which passes the limit of 6% that was set beforehand, as do its trends. It had no case like this one, so this counts as unchecked."], "vertical_ionisation_energy_eV": {"ωB97M-V": 6.76, "PBE0-D3(BJ)": 6.74, "r²SCAN-D4": 6.8, "B2GP-PLYP-D3(BJ)": 6.71, "CCSD(T)": 6.76}, "Hartree–Fock_orbitals_[binding_eV,kinetic_eV,electrons]": [[7.4, 24.6, 1, "moved to the ionisation energy"], [9.2, 33.6, 1], [10.1, 34.4, 1], [12.8, 29.0, 3], [13.0, 33.8, 2], [13.7, 26.0, 1], [14.4, 26.7, 3], [14.7, 25.6, 3], [15.0, 27.8, 2], [16.2, 24.6, 2], [16.7, 23.8, 2], [21.1, 34.7, 2], [24.8, 36.9, 2], [25.2, 35.1, 2], [28.3, 41.3, 2], [31.3, 349.1, 10], [122.5, 166.8, 6], [178.5, 88.6, 2], [305.1, 435.9, 8]], "BEB_cross_section_Å²": {"8 eV": 0.248, "10 eV": 0.692, "12 eV": 1.28, "15 eV": 2.53, "20 eV": 5.8, "30 eV": 10.3, "50 eV": 14.0, "70 eV": 14.7, "100 eV": 14.2, "200 eV": 11.2, "500 eV": 6.7, "1000 eV": 4.13}, "its_peak": {"eV": 72, "Å²": 14.7}, "BEB_rate_coefficient_for_Maxwellian_electrons_m³_per_s": {"kT = 2 eV": {"value": 8.6e-16, "with_the_methods'_highest_and_lowest_ionisation_energies": [8.4e-16, 8.8e-16]}, "kT = 3 eV": {"value": 4.6e-15, "with_the_methods'_highest_and_lowest_ionisation_energies": [4.5e-15, 4.6e-15]}, "kT = 5 eV": {"value": 2.3e-14, "with_the_methods'_highest_and_lowest_ionisation_energies": [2.3e-14, 2.3e-14]}, "kT = 10 eV": {"value": 1.1e-13, "with_the_methods'_highest_and_lowest_ionisation_energies": [1.1e-13, 1.1e-13]}}, "on_G₀W₀'s_levels": {"G₀W₀_levels_[binding_eV,kinetic_eV,electrons,make-up]": [[6.9, 27.4, 1, "48% Ga 4p, 21% C 2p"], [8.9, 35.6, 1, "65% C 2p"], [9.5, 36.5, 1, "66% C 2p"], [12.2, 29.9, 3, "56% C 2p, 31% H 1s"], [12.2, 34.5, 2, "74% C 2p, 23% H 1s"], [12.8, 27.6, 1, "48% C 2p, 32% Ga 4s"], [13.7, 27.4, 4, "59% C 2p, 38% H 1s"], [14.0, 27.6, 4, "64% C 2p, 32% H 1s"], [15.1, 25.5, 2, "66% C 2p, 26% H 1s"], [15.5, 24.4, 2, "67% C 2p, 22% H 1s"], [18.9, 37.3, 2, "32% C 2s, 31% H 1s"], [21.7, 48.6, 2, "48% C 2s, 37% H 1s"], [22.3, 37.5, 2, "48% C 2s, 34% H 1s"], [24.8, 244.6, 2, "65% Ga 3d, 20% C 2s"], [25.2, 164.0, 2, "42% Ga 3d, 38% C 2s"], [25.5, 343.1, 8, "96% Ga 3d"], [104.6, 165.7, 6, "100% Ga 3p", "DFT's"], [155.4, 87.9, 2, "99% Ga 3s", "DFT's"], [279.2, 435.5, 8, "99% C 1s", "DFT's"]], "BEB_cross_section_Å²": {"8 eV": 0.186, "10 eV": 0.659, "12 eV": 1.25, "15 eV": 2.96, "20 eV": 6.63, "30 eV": 11.6, "50 eV": 15.4, "70 eV": 16.0, "100 eV": 15.4, "200 eV": 12.2, "500 eV": 7.33, "1000 eV": 4.53}, "its_peak": {"eV": 70, "Å²": 16.0}, "BEB_rate_coefficient_for_Maxwellian_electrons_m³_per_s": {"kT = 2 eV": 8.4e-16, "kT = 3 eV": 4.9e-15, "kT = 5 eV": 2.6e-14, "kT = 10 eV": 1.2e-13}, "agreement": "Its first level, at 6.94 eV, is 3% above ωB97M-V's vertical ionisation energy. Its peak is 9% above that on Hartree–Fock's levels, and its rate at kT = 3 eV is 6% above theirs."}, "in_ωB97M-V": {"dipole_moment_D": 0.51, "mean_polarisability_Å³": 13.7}, "atoms_in_ωB97X-D3(BJ)_Å": "Ga 0.000 0.000 0.000; C 1.458 1.331 0.299; H 2.214 0.913 0.986; H 1.023 2.222 0.784; H 1.953 1.650 -0.628; C -0.908 0.016 2.750; C -0.621 -0.998 1.637; C 0.479 -1.988 2.040; H -0.014 0.618 2.987; H -1.715 0.717 2.478; H -1.215 -0.488 3.685; H -1.541 -1.556 1.402; H 0.665 -2.744 1.258; H 1.436 -1.473 2.238; H 0.212 -2.532 2.964", "run_times": ["ωB97X-D3(BJ) relaxations of a neutral species, with its vibrations, and its single points in four functionals and with spin–orbit coupling, and its ions at that structure, its Hartree–Fock orbitals and its dipole in small fields, in PySCF (15 atoms): 968 s on 4 vCPUs (AMD EPYC).", "ωB97X-D3(BJ) single points of a neutral and its cation, with the neutral's Hartree–Fock orbitals and G0W0 levels, in PySCF (15 atoms): 134 s on 4 vCPUs (AMD EPYC)."]}